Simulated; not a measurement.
{"formula": "Y2Pt8As", "space_group": "Amm2", "property": "plasma frequency and Fermi velocity", "method": {"name": "r²SCAN", "program": "The DFT code and BoltzTraP2 26.3.1", "known_error": "In our tests on 28 metals, its plasma frequencies missed the measured ones by 13% in the median and were mostly too high, most of all in the magnets Fe and FeSn, at 1.7 and 2.6 times the measured."}, "notes": ["BoltzTraP2 interpolated the bands from 1187 irreducible k-points. The sums over the Fermi surface are at 300 K, without spin–orbit coupling. The plasma frequency is Drude's, unscreened. All electrons are taken to have one mean free path λ, which isn't calculated. Correlations that make electrons heavier are left out."], "values": {"plasma_frequency_eV": 3.39, "rms_fermi_velocity_1e5_m_per_s": 4.45, "resistivity_times_mean_free_path_1e-16_ohm_m2": 20.5, "lowest_plasma_frequency_eV": 2.88, "highest_plasma_frequency_eV": 3.69, "resistivity_times_mean_free_path_along_best_axis_1e-16_ohm_m2": 16.9, "resistivity_times_mean_free_path_along_worst_axis_1e-16_ohm_m2": 27.4}, "structure": {"cell": {"a": 4.264, "b": 17.336, "c": 5.482}, "sites": [["Y", "4d", 0, 0.1285, 0], ["Pt", "2a", 0, 0, 0.4318], ["Pt", "2b", 0.5, 0, 0.101], ["Pt", "4d", 0, 0.2018, 0.4843], ["Pt", "4e", 0.5, 0.1127, 0.4469], ["Pt", "4e", 0.5, 0.2463, 0.7331], ["As", "2b", 0.5, 0, 0.6869]], "relaxed_in": "r²SCAN", "starting_structure": "a calculated one, made by putting other elements into a structure from the Materials Project or the Crystallography Open Database and relaxing it with the learned potential PET-OMat"}, "ground_state": {"method": "r²SCAN", "program": "dft", "energy_above_hull_meV_per_atom": 24, "magnetic_order": "none"}, "notes_on_the_results": {"notes": ["The plasma frequency is 3.69 eV along a, 3.54 along c and 2.88 along b, with a root mean square of 3.39. On their own k-mesh, these sums have 0.41 states per eV and atom at the Fermi level.", "The resistivity times λ is 16.9 × 10⁻¹⁶ Ω m² along a, 19.6 along c and 27.4 along b, with a harmonic mean of 20.5."]}, "run_times": {"this_property": ["r²SCAN single point with band energies, 8 runs (11 atoms, 240 k-points): from 11 s (bands at 79 k-points) to 68 s (bands at 320 k-points) on 16 vCPUs, summing to 4.6 min.", "BoltzTraP2, band interpolation and Boltzmann transport, 4 runs (11 atoms, 6 bands): from 5 s (79 irreducible k-points) to 14 s (1,187 irreducible k-points) on 4 vCPUs (AMD EPYC), summing to 29 s.", "Together these used 76 vCPU-minutes."]}}